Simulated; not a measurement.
{"property": "core-level binding energies and their shifts (XPS)", "surface": "hydroxylated wurtzite ZnO(0001), with 5.6 bridging OH per nm²", "species": "aniline (aniline), adsorbed whole. Its N is bonded to 1 Zn of the surface. It donates 2 hydrogen bonds. Within the slab 4 Zn–O bonds opened and 2 Zn–O bonds formed.", "structure_from": "r²SCAN+rVV10 in our DFT code relaxed it, after a search with a learned potential. It's the lowest structure found in which the adsorbate stays whole, and its reactions, which may lead lower, weren't searched for. In that functional it lies at -1.69 eV from the clean slab and the free adsorbate.", "series": ["Core levels after adsorption of aniline on hydroxylated (0001) faces of semiconductors, changing the compound", "Core levels after adsorption of aniline on hydroxylated crystalline oxides, changing the oxide"], "slab": "The slab was cut from the bulk crystal, with 4 bilayers, of which the lowest 2 are held. It has one OH for every two top Zn, at places that were sought with the learned potential PET-MAD and ranked in r²SCAN+rVV10. Its back has H on half of the O, which fills its bands. Here its cell has 19 H, 54 O, 48 Zn, N and 6 C in all, on 1.08 nm², which makes 0.92 of the added species per nm². The slab is undoped, so the field of the crystal's spontaneous polarisation isn't screened by carriers.", "definition": "A binding energy is the energy that takes one electron out of that atom's core shell, with the other electrons relaxed and the nuclei held, as in the main line of an X-ray photoelectron spectrum (XPS). It counts from the clean face's vacuum level, with the substrate's own lines held where they are on the clean face, as spectra are aligned in practice. A measured spectrum counts from the sample's Fermi level, and so lies several eV lower, so it's the distances between the lines here, the substrate's included, that compare with one. A shift is this line less the other, so that a positive one is a higher binding energy. Its initial-state part is the change in the depth of the shell's Kohn–Sham level without a hole, and its final-state part is the rest, which is negative where the hole is better screened. Satellites, multiplets and vibrations are left out.", "method": "Plane-wave PAW DFT in VASP 6.6.1, in r²SCAN, HSE06 and PBEsol, all on that one structure, with a cutoff of 450 eV, real-space projectors, Gaussian smearing of 0.05 eV, the Γ point, and the Coulomb kernel cut off across the vacuum. The PAW files are H, O, Zn, N_GW and C. Each energy is the difference of two self-consistent total energies, with and without the hole (ΔSCF). The hole is spherical and has no spin, and the rest of the core is frozen. The runs have no spin. The electron leaves the slab. Our own classical correction turns the thin slab, with a hole in every cell, into a thick solid with one hole. It treats the hole as a charge in a layered dielectric (after Komsa and Pasquarello, Phys. Rev. Lett. 110, 095505, 2013), whose permittivity is the slab's own answer to a field in r²SCAN. With a hole the bands' fillings are held, with few or no empty bands, so VASP's warnings of too few bands and of their order are expected. The energy is minimised until a step gains under 3 meV, or for at most 16 steps (twice, if those still gain over 30), in PBEsol from the ground state's orbitals, and then in each other functional from the last one's. That aims at the state which grows out of the ground state, though where the hole pulls an empty level down, electrons can drift into it. Charges are Bader's, from critic2, and count the hole's own. They're only a rough guide to a shift, since a hole makes its atom's basin swell, and the border between two atoms of one element moves easily. So a species' gain of Bader electrons overstates what the hole draws from the slab, most of all where its atom is bonded to the surface. A bond here is a distance within about 0.4 Å of the sum of two covalent radii.", "scale": "The calculation gives only differences, so each functional is made to match one measured line of each element, which no shift depends on: N 1s at 405.52 eV in NH3 gas (as given by Jana and Herbert, 2023); C 1s at 290.84 eV in CH4 gas (as given by Wang and Chong, 2025); Zn 2p3/2 at 1021.8 eV from the Fermi level in zinc (as given by the X-Ray Data Booklet), with HSE06 made to match r²SCAN on ZnMe2 gas instead; O 1s at 539.9 eV in H2O gas (as given by Ozaki et al., 2016). ", "known_errors": "Our lab check was on OH, water and small molecules on oxides, half of them on TiO₂. r²SCAN missed 14 measured shifts between two lines of one element in one sample by 0.30 eV on average, or 11% of their mean size (HSE06 by 0.31 eV and PBEsol by 0.29 eV), and by 1.1 at most, and had the right sign in 14 of the 14 of 0.2 eV or more. It missed 4 distances between lines of unlike elements by 0.34 eV on average, or 0.16% (HSE06 by 0.26 eV and PBEsol by 0.53 eV), and by 0.5 at most. That met our own marks. The scale of Zn is set in a metallic crystal, and carries over to other materials less well. On such scales r²SCAN's binding energies of gases were off from measurements by -0.1 to +0.1 eV for Sn, -1.2 to -0.3 eV for Ti, -1.1 to -0.3 eV for Cr, +0.3 to +0.4 eV for Fe and +0.2 to +0.9 eV for Co (at most 0.3%), and no other element was tested. A distance between such a line and another element's has that error too, and shifts between like compounds should be surer. On the molecules by which we chose the PAW files, r²SCAN's shifts differed on average from those of all-electron PySCF, whose whole core relaxes, by 0.04 eV for N (1%; 8 molecules; 0.02 eV in the final-state part alone), 0.05 eV for C (1%; 10 molecules; 0.03 eV in the final-state part alone), 0.14 eV for Zn (6%; 3 molecules; 0.29 eV in the final-state part alone) and 0.03 eV for O (2%; 8 molecules; 0.05 eV in the final-state part alone). In tests on a few insulators and semiconductors, a line moved by 0.03 eV on average and 0.16 at most with the holes twice as far apart, at the same coverage (21 holes, in PBEsol); by 0.03 eV on average and 0.10 at most with a thicker slab (9 holes, in PBEsol); by 0.01 eV on average and 0.08 at most with a finer k-mesh (15 holes, in PBEsol); by 0.03 eV on average and 0.13 at most with a cutoff of 600 eV and exact projectors (9 holes, in r²SCAN). Between our thin slabs of one compound, the distance of the substrate's own lines from each other varies by up to about 0.4 eV (0.7 in SrTiO₃). No shift of a surface species from a free molecule was checked against measurements, and such a one also has the error of the face's vacuum level. The lines are for this coverage, and include the field of the species in the other cells. In three PBEsol tests outside metals, a quarter of the coverage moved a line by 0.14 to 0.37 eV, or 14 to 27% of the species' change to the vacuum level. A line also depends on its structure: bonds 0.02 Å shorter moved one molecule's Hf 4f by 0.22 eV.", "substrate": {"about": "Its own lines are of a hole on one atom near the clean slab's middle, which is only 5 Å under its outermost atoms, moved by their initial-state shifts to the mean of that element's atoms there.", "doubt": "This polar slab has a field of its own, which tilted the inner levels by about 0.14 eV a bilayer in a PBEsol test of one ending. That lowers the top's lines against the substrate's own by roughly 0.2 eV, which isn't taken out, and can be most of a shift.", "binding_energy_eV": {"Zn 2p3/2": {"r²SCAN": 1024.07, "HSE06": 1024.06, "PBEsol": 1024.09}, "O 1s": {"r²SCAN": 533.28, "HSE06": 533.11, "PBEsol": 533.52}}, "standard_deviation_of_those_atoms'_levels_in_r²SCAN_eV": {"Zn": 0.13, "O": 0.07}, "electronic_permittivity_in_the_slab's_middle_in_r²SCAN": 4.5, "change_of_the_vacuum_level_from_the_clean_face's_in_r²SCAN_eV": 0.34}, "lines": [{"line": "N 1s", "atom": "N1", "which_is": "N in aniline, bonded to 2 H and C, and to Zn of the surface", "atoms_like_it_with_itself": 1, "bond_lengths_ang": {"H": [1.03, 1.03], "C": [1.39], "surface Zn": [2.17]}, "hydrogen_bonds": ["donated to O, 1.93 Å from the H", "donated to O, 1.93 Å from the H"], "height_over_the_clean_face's_outermost_heavy_atom_ang": 0.6, "binding_energy_eV": {"r²SCAN": 403.14, "HSE06": 403.16, "PBEsol": 403.09}, "shifts": [{"from": "free aniline's N bonded to 2 H and C", "eV": {"r²SCAN": -2.15, "HSE06": -2.12, "PBEsol": -2.22}, "initial-state_part_in_r²SCAN_eV": -0.4, "final-state_part_in_r²SCAN_eV": -1.75}], "in_r²SCAN": {"bader_charge_without_and_with_the_hole_e": [-1.37, -1.33], "species'_gain_of_bader_electrons_with_the_hole": 0.23, "correction_for_the_hole's_images_already_included_eV": 3.06}}, {"line": "C 1s", "atom": "C2", "which_is": "C in aniline, bonded to N and 2 C", "atoms_like_it_with_itself": 1, "bond_lengths_ang": {"N": [1.39], "C": [1.4, 1.4]}, "height_over_the_clean_face's_outermost_heavy_atom_ang": 1.0, "binding_energy_eV": {"r²SCAN": 289.77, "HSE06": 289.93, "PBEsol": 289.71}, "shifts": [{"from": "free aniline's C bonded to N and 2 C", "eV": {"r²SCAN": -1.57, "HSE06": -1.48, "PBEsol": -1.69}, "initial-state_part_in_r²SCAN_eV": -0.09, "final-state_part_in_r²SCAN_eV": -1.48}], "in_r²SCAN": {"bader_charge_without_and_with_the_hole_e": [0.35, -0.83], "species'_gain_of_bader_electrons_with_the_hole": 0.21, "correction_for_the_hole's_images_already_included_eV": 3.11}}, {"line": "C 1s", "atom": "C3", "which_is": "C in aniline, bonded to H and 2 C", "atoms_like_it_with_itself": 5, "bond_lengths_ang": {"H": [1.09], "C": [1.39, 1.4]}, "height_over_the_clean_face's_outermost_heavy_atom_ang": 1.1, "binding_energy_eV": {"r²SCAN": 288.44, "HSE06": 288.54, "PBEsol": 288.41}, "shifts": [{"from": "free aniline's C bonded to H and 2 C (the one at 289.86 eV in r²SCAN, 1.39 and 1.40 Å from its heavy neighbours)", "eV": {"r²SCAN": -1.42, "HSE06": -1.37, "PBEsol": -1.54}, "initial-state_part_in_r²SCAN_eV": -0.05, "final-state_part_in_r²SCAN_eV": -1.37}], "in_r²SCAN": {"bader_charge_without_and_with_the_hole_e": [-0.06, -1.27], "species'_gain_of_bader_electrons_with_the_hole": 0.19, "range_of_the_like_atoms'_initial-state_shifts_from_this_one_eV": [-0.15, 0.22], "correction_for_the_hole's_images_already_included_eV": 3.13}}, {"line": "Zn 2p3/2", "atom": "Zn4", "which_is": "surface Zn bonded to 3 O, and to N of the species", "atoms_like_it_with_itself": 1, "bond_lengths_ang": {"O": [1.91, 1.91, 1.97], "species N": [2.17]}, "height_over_the_clean_face's_outermost_heavy_atom_ang": -1.6, "binding_energy_eV": {"r²SCAN": 1024.26, "HSE06": 1024.28, "PBEsol": 1024.25}, "shifts": [{"from": "the substrate's own line", "eV": {"r²SCAN": 0.19, "HSE06": 0.22, "PBEsol": 0.16}, "initial-state_part_in_r²SCAN_eV": 0.24, "final-state_part_in_r²SCAN_eV": -0.05}], "in_r²SCAN": {"bader_charge_without_and_with_the_hole_e": [1.25, 1.84], "correction_for_the_hole's_images_already_included_eV": 2.85}}, {"line": "O 1s", "atom": "O5", "which_is": "surface O bonded to H and 2 Zn", "atoms_like_it_with_itself": 2, "bond_lengths_ang": {"H": [0.96], "Zn": [2.08, 2.12]}, "hydrogen_bonds": ["accepted from N, 1.93 Å from the H"], "height_over_the_clean_face's_outermost_heavy_atom_ang": 0.3, "binding_energy_eV": {"r²SCAN": 534.4, "HSE06": 534.33, "PBEsol": 534.47}, "shifts": [{"from": "the substrate's own line", "eV": {"r²SCAN": 1.12, "HSE06": 1.21, "PBEsol": 0.94}, "initial-state_part_in_r²SCAN_eV": 0.09, "final-state_part_in_r²SCAN_eV": 1.03}], "in_r²SCAN": {"bader_charge_without_and_with_the_hole_e": [-1.27, -0.83], "correction_for_the_hole's_images_already_included_eV": 2.99}}, {"line": "Zn 2p3/2", "atom": "Zn6", "which_is": "surface Zn bonded to 3 O", "atoms_like_it_with_itself": 2, "bond_lengths_ang": {"O": [1.89, 1.9, 1.92]}, "height_over_the_clean_face's_outermost_heavy_atom_ang": -1.6, "binding_energy_eV": {"r²SCAN": 1024.8, "HSE06": 1024.86, "PBEsol": 1024.73}, "shifts": [{"from": "the substrate's own line", "eV": {"r²SCAN": 0.73, "HSE06": 0.8, "PBEsol": 0.64}, "initial-state_part_in_r²SCAN_eV": 0.83, "final-state_part_in_r²SCAN_eV": -0.1}], "in_r²SCAN": {"bader_charge_without_and_with_the_hole_e": [1.22, 1.78], "correction_for_the_hole's_images_already_included_eV": 2.83}}, {"line": "Zn 2p3/2", "atom": "Zn7", "which_is": "surface Zn bonded to 5 O", "atoms_like_it_with_itself": 2, "bond_lengths_ang": {"O": [1.99, 2.02, 2.04, 2.12, 2.22]}, "height_over_the_clean_face's_outermost_heavy_atom_ang": -1.1, "binding_energy_eV": {"r²SCAN": 1024.04, "HSE06": 1024.07, "PBEsol": 1024.0}, "shifts": [{"from": "the substrate's own line", "eV": {"r²SCAN": -0.03, "HSE06": 0.01, "PBEsol": -0.08}, "initial-state_part_in_r²SCAN_eV": -0.37, "final-state_part_in_r²SCAN_eV": 0.34}], "in_r²SCAN": {"bader_charge_without_and_with_the_hole_e": [1.32, 1.91], "correction_for_the_hole's_images_already_included_eV": 2.86}}], "agreement_of_the_functionals": {"shifts_whose_sign_they_agree_on": 6, "shifts_whose_sign_they_disagree_on": 0, "other_shifts_within_0.1_eV_of_zero_in_one_or_more": 1, "their_mean_span": "0.15 eV, or 15% of the shifts' mean size"}, "clean_face's_top_atoms'_binding_energies_in_r²SCAN_eV": ["O bonded to H and 3 Zn, 0.0 Å deep: 534.63", "Zn bonded to 5 O, 1.1 Å deep: 1024.53", "Zn bonded to 4 O, 1.4 Å deep: 1024.38", "O bonded to 4 Zn, 1.7 Å deep: 533.29", "O bonded to 4 Zn, 2.1 Å deep: 533.06"], "structure": {"about": "In Å, with z along the outward normal. The atoms with lines are numbered, and the rest of the species and the slab's nearest atoms follow.", "cell_ang": [[11.174, 0.0, 0.0], [-5.587, 9.677, 0.0], [0.0, 0.0, 23.0]], "atoms": ["N1 0.00 0.00 0.00", "C2 -1.35 0.00 0.37", "C3 -2.05 -1.21 0.48", "Zn4 -0.09 0.00 -2.17", "O5 1.31 2.57 -0.28", "Zn6 -2.99 1.61 -2.22", "Zn7 2.58 -1.73 -1.76", "C -3.42 -1.20 0.68", "C -4.12 0.00 0.78", "C -3.42 1.20 0.68", "C -2.05 1.21 0.48", "H 0.51 -0.87 0.18", "H 0.51 0.87 0.18", "H -1.51 -2.15 0.40", "H -3.96 -2.14 0.76", "H -5.19 0.00 0.92", "H -3.96 2.15 0.76", "H -1.50 2.15 0.40", "H 1.69 3.16 0.38", "O -4.87 1.55 -2.45", "O -1.90 3.13 -2.55", "O 0.72 1.67 -2.59", "O 0.72 -1.68 -2.59", "O -2.02 0.00 -2.59", "O 1.31 -2.57 -0.28", "O 3.50 -3.24 -2.65", "O 3.33 0.00 -2.49", "Zn -0.03 3.33 -1.69", "Zn 2.58 1.73 -1.76", "O 4.44 -1.67 -0.54", "H 4.30 1.73 0.41", "H 4.30 -1.73 0.41", "H 1.69 -3.16 0.38", "O 4.44 1.67 -0.54", "H -1.29 4.84 0.40", "H -1.29 -4.84 0.40", "Zn 5.16 0.00 -1.69", "Zn -0.03 -3.34 -1.69", "O -1.23 4.79 -0.56", "O -1.23 -4.79 -0.56", "Zn -2.99 -1.61 -2.22", "Zn -4.87 1.59 -4.44"]}, "run_times": ["the ground state of a slab in VASP, in PBEsol and then r²SCAN and then HSE06, with its answer to a field (128 atoms): 1,747 s on 16 vCPUs (AMD EPYC).", "a core hole of a slab in VASP, in PBEsol and then r²SCAN and then HSE06, 7 runs (128 atoms): 1,225 to 4,443 s each on 16 vCPUs (AMD EPYC)."]}